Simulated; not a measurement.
{"formula": "YPd2Zn", "space_group": "Pmmn", "property": "relaxed structure and formation energy", "method": {"name": "r²SCAN", "program": "dft", "known_error": "On alloys and other crystals with few anions or none in our tests, it missed measured formation enthalpies by 0.05 eV per atom and volumes by 1.5% on average. Its competing phases and elements may have used any of our builds. Put on one zero, their energies agreed within 0.13 meV per atom in nine of ten, but about one magnetic run in fifty ended in another state."}, "notes": ["A learned potential took the relaxation's first steps, and DFT finished it. No distortion of lower symmetry was looked for, except any that an order of spins or orbitals brings, so the crystal may be unstable against one.", "The hull is built from a list of measured and predicted phases of these elements, in the same method. Most of those were relaxed by a learned potential and then loosely by DFT, which in a few left the potential's cell as it was.", "In our tests the cohesive energies of 22 transition metals missed by 0.4 eV per atom on average, and a compound carries its elements' errors in proportion.", "The states at the Fermi level are averaged over about 0.1 eV.", "The formation energy is relative to hcp Y (ferromagnetic in r²SCAN, unlike the real metal; the moments lower that metal by about 40 meV per Y atom), fcc Pd (ferromagnetic in r²SCAN, unlike the real metal; the moments lower that metal by about 10 meV per Pd atom) and hcp Zn."], "caution": "Some of these results are doubtful; see the notes after them.", "structure": {"origin_choice": 2, "cell": {"a": 4.558, "b": 5.933, "c": 5.302}, "sites": [["Y", "2a", 0.25, 0.25, 0.1525], ["Pd", "4e", 0.25, 0.0148, 0.667], ["Zn", "2b", 0.25, 0.75, 0.2715]], "relaxed_in": "r²SCAN", "before_relaxation": {"source": "a calculated one from the Alexandria database", "space_group": "Pmmn", "origin_choice": 2, "cell": {"a": 4.653, "b": 5.946, "c": 5.272}, "sites": [["Y", "2a", 0.25, 0.25, 0.1563], ["Pd", "4e", 0.25, 0.011, 0.6704], ["Zn", "2b", 0.25, 0.75, 0.2574]]}}, "values": {"formation_energy_eV_per_atom": -0.765, "energy_above_hull_meV_per_atom": 55, "cohesive_energy_eV_per_atom": 4.21, "band_gap_eV": 0.0, "states_at_fermi_level_per_eV_per_atom": 0.37, "unenhanced_sommerfeld_coefficient_mJ_per_K2_per_mol_of_atoms": 0.86, "density_g_per_cm3": 8.5, "volume_Å3_per_atom": 17.92, "magnetic_order": "none", "dimensions_of_bonding": 3, "is_polar": false, "nearest_neighbours_Å": {"Pd–Zn": 2.62, "Y–Pd": 2.93}, "neighbours": {"Y": "8 Pd (6 at 2.93 and 2 at 3.06 Å) and 4 Zn (2 at 3.03 and 2 at 3.20 Å) [distorted anticuboctahedron]", "Pd": "3 Zn (1 at 2.62 and 2 at 2.69 Å), 4 Pd (1 at 2.79, 2 at 2.89 and 1 at 3.14 Å) and 4 Y (3 at 2.93 and 1 at 3.06 Å)", "Zn": "6 Pd (2 at 2.62 and 4 at 2.69 Å) and 4 Y (2 at 3.03 and 2 at 3.20 Å)"}, "lowest_mixture_of_other_formulas": [{"formula": "Y6Pd13Zn4", "space_group": "Im-3m", "share_of_atoms": 0.719, "formation_energy_eV_per_atom": -0.859, "structure_is_by_analogy": true}, {"formula": "YPd2Zn3", "space_group": "P6/mmm", "share_of_atoms": 0.188, "formation_energy_eV_per_atom": -0.668, "structure_is_by_analogy": true}, {"formula": "YPdZn", "space_group": "Pnma", "share_of_atoms": 0.094, "formation_energy_eV_per_atom": -0.771, "structure_is_from": "the Materials Project"}], "energy_above_that_mixture_meV_per_atom": 50}, "notes_on_the_results": {"notes": ["The crystal lies 55 meV per atom above another structure of this formula, one built by analogy with a form of LuPd₂Zn, in space group P6_3/mmc. That structure has a formation energy of −0.820 eV per atom and 18.5 Å³ per atom, and is listed with 8 atoms in its primitive cell. On its own mesh of k-points, that structure's gap is zero in r²SCAN.", "No lower state came from starting with parallel spins."]}, "run_times": {"relaxation_and_ground_state": ["The learned potential PET-MAD, first guess at the structure, which DFT may not use (8 atoms): 10 s on 4 vCPUs (AMD EPYC).", "r²SCAN single point, 5 runs (8 atoms): from 7 s (72 k-points, spin-polarised) to 15 s (630 k-points) on 4 vCPUs (Intel Xeon), summing to 51 s.", "r²SCAN relaxation (8 atoms, 280 k-points, 6 steps): 12 s on 16 vCPUs (Intel Xeon).", "r²SCAN single point with band energies (8 atoms, 300 k-points, bands at 270 k-points): 11 s on 16 vCPUs (Intel Xeon).", "Together these used 10 vCPU-minutes."]}}